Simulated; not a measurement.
{"formula": "Ba4ZrTi3O12", "space_group": "R-3m", "property": "refractive index and optical absorption", "method": {"name": "r²SCAN by independent particles, moved to HSE06's gap, without excitons, local fields, phonons or spin–orbit coupling", "program": "dft", "known_error": "In our tests on 54 crystals with direct gaps over 1.2 eV, it missed the refractive index measured below the gap by 3% on average, while Abbe numbers were about a quarter too high, and absorption near the edge was often only half the measured."}, "notes": ["The onsets share the error of HSE06's gap. In our tests on 25 oxides of early transition metals to which it gave 2 to 4 eV, HSE06 missed the measured gap, mostly an edge of absorption, by 0.4 eV on average, and was usually too wide.", "The remaining notes are on the crystal's structure and ground state.", "The gap in r²SCAN is typically 20 to 30% too narrow, by our tests."], "structure": {"cell": {"a": 5.836, "c": 28.728}, "sites": [["Ba", "6c", 0, 0, 0.1321], ["Ba", "6c", 0, 0, 0.28], ["Zr", "3a", 0, 0, 0], ["Ti", "3b", 0, 0, 0.5], ["Ti", "6c", 0, 0, 0.4076], ["O", "18h", 0.1496, 0.8504, 0.4568], ["O", "18h", 0.1633, 0.8367, 0.6249]], "relaxed_in": "r²SCAN", "starting_structure": "a calculated one from the Open Quantum Materials Database"}, "values": {"refractive_index_at_long_wavelengths": 2.11, "electronic_permittivity": 4.45, "refractive_index_at_589_nm": 2.17, "refractive_index_at_589_nm_by_polarisation": {"across c": 2.16, "along c": 2.19}, "birefringence_at_long_wavelengths": 0.03, "birefringence_at_589_nm": 0.034, "abbe_number": 26, "onset_of_direct_absorption_at_1_per_μm_eV": 4.03, "onset_above_band_gap_eV": 0.39, "onset_of_direct_absorption_at_10_per_μm_eV": 4.58, "direct_absorption_at_589_nm_per_μm": 0, "efficiency_of_an_ideal_solar_cell_0.5_μm_thick_by_direct_absorption_percent": 0.1}, "ground_state": {"method": "r²SCAN", "program": "dft", "energy_above_hull_meV_per_atom": 25, "magnetic_order": "none"}, "notes_on_the_results": {"notes": ["Every transition is moved up by 1.09 eV, which makes the least direct gap 3.64 eV, as in HSE06. That is also its band gap.", "The transition across r²SCAN's least direct gap, at Γ, is forbidden or nearly so: its Kane energy 2|p|²/m is under 0.01 eV. The first transition at that point whose mean Kane energy is 1 eV or more lies 1.04 eV higher.", "Direct absorption that is under 1 per μm, but can still matter in a thick piece, begins at the least direct gap of 3.64 eV.", "Some polarisation reaches 1 per μm at 3.96 eV, and at 4.05 eV all of them do, a spread of 0.09 eV. By axis, it is first reached at 3.96 eV across c and 4.05 eV along c.", "Up to 11 eV, the mean ε₂, smoothed, has peaks of 4.7 at 5.7 eV, 6.4 at 8.2 eV and 5.5 at 9.5 eV."]}, "run_times": {"this_property": ["HSE06 single point (20 atoms, 32 k-points): 16 s on 16 vCPUs (AMD EPYC).", "r²SCAN single point with independent-particle optics, 2 runs (20 atoms, 64 k-points): 15 s (1 k-point for the optics, 72 empty bands) and 5.6 min (101 empty bands) on 4 vCPUs (AMD EPYC).", "Together these used 28 vCPU-minutes."]}}